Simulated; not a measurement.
{"series": "Grain boundaries in Fe (bcc): the misorientation of the (111) twin, on other planes through [1-10]", "what_changes": "the plane's inclination to (111)", "about": "These values are gathered from the members' own records, and the series may have further members that aren't given here. A pair of members is compared in the methods that have both. The methods disagree on it if two put it in opposite orders, each by more than any stated margin, and it's otherwise too close to tell if one is within that margin. Signs are counted likewise. A percentage is null where the mean size is within the margin. Agreement between methods doesn't show that they're right.", "quantities": [{"quantity": "the boundary's energy, in J/m²", "methods_and_checks": ["DFT at 0 K in the DFT code, on the lowest form that a search with potentials found, but for any that was set aside. The parted faces keep the boundary's repeat, with no larger reconstruction, and may keep part of the boundary. This sort missed its lab check, of clean boundaries in metals. The median of three of our higher-energy boundaries stood for a polycrystal. The energies were measured hot, and ours are at 0 K. Works of separation are unchecked."], "members": [{"member": "0.0°, Σ3 (111)[1-10] symmetric tilt boundary", "note": "r²SCAN gives bulk iron a moment of 2.65 μB, where our other three methods give 2.0 to 2.2, so it's the outlier in magnetism, though it's the main method here. Few or none of the search's random starts led straight to this form, so a lower one may well exist.", "r²SCAN": 1.385, "PBEsol": 1.898, "RPBE": 1.554}, {"member": "19.5°, Σ3 (552)/(112)[1-10] asymmetric tilt boundary", "note": "r²SCAN gives bulk iron a moment of 2.65 μB, where our other three methods give 2.0 to 2.2, so it's the outlier in magnetism, though it's the main method here.", "r²SCAN": 1.232, "PBEsol": 1.848, "RPBE": 1.502}, {"member": "35.3°, Σ3 (110)/(114)[1-10] asymmetric tilt boundary", "note": "r²SCAN gives bulk iron a moment of 2.65 μB, where our other three methods give 2.0 to 2.2, so it's the outlier in magnetism, though it's the main method here. Few or none of the search's random starts led straight to this form, so a lower one may well exist.", "r²SCAN": 1.132, "PBEsol": 1.683, "RPBE": 1.421}, {"member": "54.7°, Σ3 (22-1)/(001)[1-10] asymmetric tilt boundary", "note": "r²SCAN gives bulk iron a moment of 2.65 μB, where our other three methods give 2.0 to 2.2, so it's the outlier in magnetism, though it's the main method here.", "r²SCAN": 0.9, "PBEsol": 1.292, "RPBE": 1.002}, {"member": "90.0°, Σ3 (112)[1-10] symmetric tilt boundary", "note": "r²SCAN gives bulk iron a moment of 2.65 μB, where our other three methods give 2.0 to 2.2, so it's the outlier in magnetism, though it's the main method here.", "r²SCAN": 0.229, "PBEsol": 0.545, "RPBE": 0.386}], "agreement": {"margin": 0.02, "PBEsol against r²SCAN": {"on_each_member's_sign": {"agree": 5, "disagree": 0}, "on_each_pair's_order": {"agree": 10, "disagree": 0}, "mean_difference": 0.478, "mean_absolute_difference_as_percent_of_the_mean_size": 49.0, "mean_absolute_difference_in_changes_between_members_as_percent_of_their_mean_size": 28.7}, "RPBE against r²SCAN": {"on_each_member's_sign": {"agree": 5, "disagree": 0}, "on_each_pair's_order": {"agree": 10, "disagree": 0}, "mean_difference": 0.197, "mean_absolute_difference_as_percent_of_the_mean_size": 20.2, "mean_absolute_difference_in_changes_between_members_as_percent_of_their_mean_size": 18.4}}}, {"quantity": "the work of separation, in J/m²", "methods_and_checks": ["DFT at 0 K in the DFT code, on the lowest form that a search with potentials found, but for any that was set aside. The parted faces keep the boundary's repeat, with no larger reconstruction, and may keep part of the boundary. This sort missed its lab check, of clean boundaries in metals. The median of three of our higher-energy boundaries stood for a polycrystal. The energies were measured hot, and ours are at 0 K. Works of separation are unchecked."], "members": [{"member": "0.0°, Σ3 (111)[1-10] symmetric tilt boundary", "note": "r²SCAN gives bulk iron a moment of 2.65 μB, where our other three methods give 2.0 to 2.2, so it's the outlier in magnetism, though it's the main method here. Few or none of the search's random starts led straight to this form, so a lower one may well exist.", "r²SCAN": 4.06, "PBEsol": 4.75, "RPBE": 3.35}, {"member": "19.5°, Σ3 (552)/(112)[1-10] asymmetric tilt boundary", "note": "r²SCAN gives bulk iron a moment of 2.65 μB, where our other three methods give 2.0 to 2.2, so it's the outlier in magnetism, though it's the main method here.", "r²SCAN": 4.11, "PBEsol": 4.79, "RPBE": 3.34}, {"member": "35.3°, Σ3 (110)/(114)[1-10] asymmetric tilt boundary", "note": "r²SCAN gives bulk iron a moment of 2.65 μB, where our other three methods give 2.0 to 2.2, so it's the outlier in magnetism, though it's the main method here. Few or none of the search's random starts led straight to this form, so a lower one may well exist.", "r²SCAN": 3.97, "PBEsol": 4.5, "RPBE": 3.14}, {"member": "54.7°, Σ3 (22-1)/(001)[1-10] asymmetric tilt boundary", "note": "r²SCAN gives bulk iron a moment of 2.65 μB, where our other three methods give 2.0 to 2.2, so it's the outlier in magnetism, though it's the main method here.", "r²SCAN": 4.1, "PBEsol": 5.07, "RPBE": 3.59}, {"member": "90.0°, Σ3 (112)[1-10] symmetric tilt boundary", "note": "r²SCAN gives bulk iron a moment of 2.65 μB, where our other three methods give 2.0 to 2.2, so it's the outlier in magnetism, though it's the main method here.", "r²SCAN": 4.91, "PBEsol": 5.74, "RPBE": 4.27}], "agreement": {"margin": 0.04, "PBEsol against r²SCAN": {"on_each_member's_sign": {"agree": 5, "disagree": 0}, "on_each_pair's_order": {"agree": 7, "disagree": 0, "too_close_to_tell": 3}, "mean_difference": 0.74, "mean_absolute_difference_as_percent_of_the_mean_size": 17.5, "mean_absolute_difference_in_changes_between_members_as_percent_of_their_mean_size": 53.4}, "RPBE against r²SCAN": {"on_each_member's_sign": {"agree": 5, "disagree": 0}, "on_each_pair's_order": {"agree": 7, "disagree": 0, "too_close_to_tell": 3}, "mean_difference": -0.692, "mean_absolute_difference_as_percent_of_the_mean_size": 16.4, "mean_absolute_difference_in_changes_between_members_as_percent_of_their_mean_size": 39.9}}}, {"quantity": "the excess volume, in Å³/Å²", "methods_and_checks": ["DFT at 0 K in the DFT code, on the lowest form that a search with potentials found, but for any that was set aside. The parted faces keep the boundary's repeat, with no larger reconstruction, and may keep part of the boundary. This sort missed its lab check, of clean boundaries in metals. The median of three of our higher-energy boundaries stood for a polycrystal. The energies were measured hot, and ours are at 0 K. Works of separation are unchecked."], "members": [{"member": "0.0°, Σ3 (111)[1-10] symmetric tilt boundary", "note": "r²SCAN gives bulk iron a moment of 2.65 μB, where our other three methods give 2.0 to 2.2, so it's the outlier in magnetism, though it's the main method here. Few or none of the search's random starts led straight to this form, so a lower one may well exist.", "r²SCAN": 0.3}, {"member": "19.5°, Σ3 (552)/(112)[1-10] asymmetric tilt boundary", "note": "r²SCAN gives bulk iron a moment of 2.65 μB, where our other three methods give 2.0 to 2.2, so it's the outlier in magnetism, though it's the main method here.", "r²SCAN": 0.24}, {"member": "35.3°, Σ3 (110)/(114)[1-10] asymmetric tilt boundary", "note": "r²SCAN gives bulk iron a moment of 2.65 μB, where our other three methods give 2.0 to 2.2, so it's the outlier in magnetism, though it's the main method here. Few or none of the search's random starts led straight to this form, so a lower one may well exist.", "r²SCAN": 0.19}, {"member": "54.7°, Σ3 (22-1)/(001)[1-10] asymmetric tilt boundary", "note": "r²SCAN gives bulk iron a moment of 2.65 μB, where our other three methods give 2.0 to 2.2, so it's the outlier in magnetism, though it's the main method here.", "r²SCAN": 0.17}, {"member": "90.0°, Σ3 (112)[1-10] symmetric tilt boundary", "note": "r²SCAN gives bulk iron a moment of 2.65 μB, where our other three methods give 2.0 to 2.2, so it's the outlier in magnetism, though it's the main method here.", "r²SCAN": 0.1}]}]}